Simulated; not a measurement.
{"formula": "MnSc6O12", "space_group": "R-3", "property": "relaxed structure and formation energy", "method": {"name": "r²SCAN+U (U = 1.7 eV on Mn)", "program": "dft", "known_error": "On oxides and halides with a U in our tests, it missed measured formation enthalpies by 0.03 eV per atom and volumes by 1% on average. Its competing phases and elements may have used any of our builds. Put on one zero, their energies agreed within 0.13 meV per atom in nine of ten, but about one magnetic run in fifty ended in another state."}, "notes": ["A learned potential took the relaxation's first steps, and DFT finished it. No distortion of lower symmetry was looked for, except any that an order of spins or orbitals brings, so the crystal may be unstable against one.", "The hull is built from a list of measured and predicted phases of these elements, in the same method. Most of those were relaxed by a learned potential and then loosely by DFT, which in a few left the potential's cell as it was.", "The energies of the metals with a U, and of O₂, F₂ and Cl₂, each have a shift that is fitted to measured formation enthalpies.", "A label such as O1 counts that element's sites, in the structure's order.", "The formation energy is relative to Mn's fitted energy, hcp Sc (ferromagnetic in r²SCAN, unlike the real metal; the moments lower that metal by about 40 meV per Sc atom) and O₂'s fitted energy.", "Our list of phases has no other structure of this formula, so none was compared.", "In our tests on oxides, the gap in r²SCAN with a U missed measured ones by 0.5 eV on average, and was about as often too wide as too narrow.", "r²SCAN+U can choose the wrong magnetic order, or give one to a crystal that really has none."], "caution": "Some of these results are doubtful; see the notes after them.", "values": {"formation_energy_eV_per_atom": -3.304, "energy_above_hull_meV_per_atom": 111, "band_gap_eV": 0.26, "gap_is_direct": false, "least_direct_gap_eV": 0.32, "density_g_per_cm3": 4.12, "volume_Å3_per_atom": 10.95, "magnetic_order": "ferrimagnetic", "kind_of_order_is_decided_in_this_method": true, "net_moment_μB_per_formula_unit": 2.0, "dimensions_of_bonding": 3, "is_polar": false, "nearest_neighbours_Å": {"Mn–O": 1.91, "Sc–O": 2.08}, "neighbours": {"Mn": "6 O at 1.91 Å [MnO₆ octahedron, angles 82 to 98°]", "Sc": "7 O at 2.08 to 2.25 Å", "O1": "4 Sc (1 at 2.08, 2 at 2.16 and 1 at 2.24 Å)", "O2": "1 Mn at 1.91 Å and 3 Sc (1 at 2.11, 1 at 2.14 and 1 at 2.25 Å)"}, "shortest_distances_of_other_pairs_Å": {"Mn–Sc": 3.23, "Sc–Sc": 3.23}, "lowest_mixture_of_other_formulas": [{"formula": "Sc2O3", "space_group": "Ia-3", "share_of_atoms": 0.658, "formation_energy_eV_per_atom": -3.946, "structure_is_from": "the Materials Project"}, {"formula": "Mn2Sc2O7", "space_group": "Fd-3m", "share_of_atoms": 0.289, "formation_energy_eV_per_atom": -2.83, "structure_is_from": "the Materials Project"}, {"formula": "O2", "share_of_atoms": 0.053}], "energy_above_that_mixture_meV_per_atom": 111}, "structure": {"cell": {"a": 9.135, "c": 8.636}, "sites": [["Mn", "3a", 0, 0, 0], ["Sc", "18f", 0.06, 0.2677, 0.6548], ["O", "18f", 0.0453, 0.225, 0.3982], ["O", "18f", 0.0418, 0.1985, 0.8904]], "relaxed_in": "r²SCAN+U (U = 1.7 eV on Mn)", "before_relaxation": {"source": "a calculated one from the Alexandria database", "space_group": "R-3", "cell": {"a": 9.217, "c": 8.733}, "sites": [["Mn", "3a", 0, 0, 0], ["Sc", "18f", 0.0525, 0.2634, 0.6532], ["O", "18f", 0.0371, 0.2191, 0.3984], ["O", "18f", 0.0396, 0.1992, 0.8897]]}}, "notes_on_the_results": {"notes": ["Through its 6 O, Mn shares edges with 6 Sc, and corners with 6 Sc. Through its 7 O, Sc shares edges with 1 Mn and 8 Sc, and corners with 1 Mn and 2 Sc.", "A distortion to a lower symmetry strains the crystal by up to 2.1% and shifts atoms by up to 0.08 Å, which is averaged out in the structure that is given.", "Occupations of the d shells' natural orbitals, out of 1 for each spin, with U = 1.7 eV on Mn: Mn, majority 0.99 × 3, 0.49 × 2 and minority 0.33, 0.32, 0.12, 0.11, 0.10.", "The electrons with a U may settle in several states, and this is the lowest that a search found in this cell.", "Both edges of the gap belong to the minority spin. Its gap is called direct or indirect in the zone of the magnetic cell, which is twice as large as the crystal's primitive cell and folds its bands."]}, "run_times": {"relaxation_and_ground_state": ["The learned potential PET-OMat, first guess at the structure, which DFT may not use (19 atoms): 9 s on 4 vCPUs (Intel Xeon).", "r²SCAN+U single point, 7 runs (19 atoms): from 14 s to 38 s (both of those: 54 k-points, spin-polarised) on 4 vCPUs (AMD EPYC), summing to 3.0 min.", "r²SCAN+U single point, 58 runs: from 8 s (19 atoms, 96 k-points, light settings) to 2.7 min (38 atoms, 256 k-points, spin-polarised) on 16 vCPUs (AMD EPYC), summing to 26 min.", "r²SCAN+U search for the lowest filling of the orbitals, 2 runs (19 atoms, spin-polarised, light settings): 13 s (3×3×3 k-mesh) and 18 s (18 k-points) on 4 vCPUs (AMD EPYC).", "r²SCAN+U search for the lowest filling of the orbitals (38 atoms, 9 k-points, spin-polarised, light settings): 8 s on 16 vCPUs (AMD EPYC).", "r²SCAN+U relaxation, 6 runs (19 atoms): from 19 s (176 k-points, 8 steps) to 2.7 min (210 k-points, spin-polarised, 16 steps) on 16 vCPUs (AMD EPYC), summing to 6.4 min.", "r²SCAN+U single point with band energies, 3 runs (38 atoms, 108 k-points, spin-polarised): from 74 s (bands at 60 k-points) to 2.2 min (bands at 175 k-points) on 16 vCPUs (AMD EPYC), summing to 5.0 min.", "Together these used 10 vCPU-hours."]}}